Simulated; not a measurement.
{"series": "K on Ta's site in different crystals", "what_changes": "the host, in order of its band gap", "about": "These values are gathered from the members' own records, and the series may have further members that aren't given here. A pair of members is compared in the methods that have both. The methods disagree on it if two put it in opposite orders, each by more than any stated margin, and it's otherwise too close to tell if one is within that margin. Signs are counted likewise. A percentage is null where the mean size is within the margin. Agreement between methods doesn't show that they're right.", "quantities": [{"quantity": "the donor level, at which it stops being positive, in eV below the conduction-band bottom", "methods_and_checks": ["Each member is one guest atom in a supercell at one k-point, corrected for the cell's size, and usually by a larger cell in r²SCAN, which in narrow gaps has four. With VASP its structures were searched for in PBEsol and relaxed in r²SCAN, with rVV10 where that is named. The hybrids HSE06 and DD-RSH-CAM, in our DFT code, start mainly from those and from each other's, and r²SCAN's levels are set against HSE06's band edges, so the three aren't independent. Spin–orbit coupling is left out. Where an element has several sites, members may be on different ones. A value that isn't settled is left out, and the members' own records have further doubts. On 104 measured levels r²SCAN was 14% of the gap off on average, which passed our mark. It missed on 3d metals on a site and in Ge. On 105 measured levels HSE06 was 13% of the gap off on average, which passed our mark. It missed on 3d metals on a site, on interstitials and in Ge. On 98 measured levels DD-RSH-CAM was 16% of the gap off on average, which passed our mark. It missed on 3d metals on a site, on interstitials, in Ge, on single acceptors, on interstitial hydrogen and on 3d metals. The tests of the method as it's run here weren't blind: the calculation, and our rules for which values count, were refined after results on those cases had been seen, though nothing was fitted to them. In earlier blind tests against measurement, all three passed our mark on hydrogen and missed it on single donors, and r²SCAN passed it on 3d metals and missed it on single acceptors. A level in the gap is never negative, so the tally of signs says nothing here."], "members": [{"member": "Ta3N5 (Cmcm)", "note": "It is (+2/−2) in each method.", "r²SCAN": 0.92, "HSE06": 0.87, "DD-RSH-CAM": 0.83}, {"member": "Ta2O5 (C2/c)", "note": "It is (+1/−1) in each method. It has no larger supercell.", "r²SCAN": 3.18, "HSE06": 3.08, "DD-RSH-CAM": 3.33}], "agreement": {"margin": 0.05, "all methods": {"on_each_member's_sign": {"agree": 2, "disagree": 0}, "on_each_pair's_order": {"agree": 1, "disagree": 0}}, "HSE06 against r²SCAN": {"on_each_member's_sign": {"agree": 2, "disagree": 0}, "on_each_pair's_order": {"agree": 1, "disagree": 0}, "mean_difference": -0.075, "mean_absolute_difference_as_percent_of_the_mean_size": 3.7, "mean_absolute_difference_in_changes_between_members_as_percent_of_their_mean_size": 2.2}, "DD-RSH-CAM against r²SCAN": {"on_each_member's_sign": {"agree": 2, "disagree": 0}, "on_each_pair's_order": {"agree": 1, "disagree": 0}, "mean_difference": 0.03, "mean_absolute_difference_as_percent_of_the_mean_size": 5.9, "mean_absolute_difference_in_changes_between_members_as_percent_of_their_mean_size": 10.6}}}, {"quantity": "the acceptor level, at which it turns negative, in eV above the valence-band top", "methods_and_checks": ["Each member is one guest atom in a supercell at one k-point, corrected for the cell's size, and usually by a larger cell in r²SCAN, which in narrow gaps has four. With VASP its structures were searched for in PBEsol and relaxed in r²SCAN, with rVV10 where that is named. The hybrids HSE06 and DD-RSH-CAM, in our DFT code, start mainly from those and from each other's, and r²SCAN's levels are set against HSE06's band edges, so the three aren't independent. Spin–orbit coupling is left out. Where an element has several sites, members may be on different ones. A value that isn't settled is left out, and the members' own records have further doubts. On 104 measured levels r²SCAN was 14% of the gap off on average, which passed our mark. It missed on 3d metals on a site and in Ge. On 105 measured levels HSE06 was 13% of the gap off on average, which passed our mark. It missed on 3d metals on a site, on interstitials and in Ge. On 98 measured levels DD-RSH-CAM was 16% of the gap off on average, which passed our mark. It missed on 3d metals on a site, on interstitials, in Ge, on single acceptors, on interstitial hydrogen and on 3d metals. The tests of the method as it's run here weren't blind: the calculation, and our rules for which values count, were refined after results on those cases had been seen, though nothing was fitted to them. In earlier blind tests against measurement, all three passed our mark on hydrogen and missed it on single donors, and r²SCAN passed it on 3d metals and missed it on single acceptors. A level in the gap is never negative, so the tally of signs says nothing here."], "members": [{"member": "Ta3N5 (Cmcm)", "note": "It is (+2/−2) in each method.", "r²SCAN": 1.35, "HSE06": 1.4, "DD-RSH-CAM": 1.48}, {"member": "Ta2O5 (C2/c)", "note": "It is (+1/−1) in each method. It has no larger supercell.", "r²SCAN": 1.56, "HSE06": 1.67, "DD-RSH-CAM": 2.31}], "agreement": {"margin": 0.05, "all methods": {"on_each_member's_sign": {"agree": 2, "disagree": 0}, "on_each_pair's_order": {"agree": 1, "disagree": 0}}, "HSE06 against r²SCAN": {"on_each_member's_sign": {"agree": 2, "disagree": 0}, "on_each_pair's_order": {"agree": 1, "disagree": 0}, "mean_difference": 0.08, "mean_absolute_difference_as_percent_of_the_mean_size": 5.5, "mean_absolute_difference_in_changes_between_members_as_percent_of_their_mean_size": 28.6}, "DD-RSH-CAM against r²SCAN": {"on_each_member's_sign": {"agree": 2, "disagree": 0}, "on_each_pair's_order": {"agree": 1, "disagree": 0}, "mean_difference": 0.44, "mean_absolute_difference_as_percent_of_the_mean_size": 30.2, "mean_absolute_difference_in_changes_between_members_as_percent_of_their_mean_size": 295.2}}}]}